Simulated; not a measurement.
{"formula": "Pr5B2C5", "space_group": "P4/ncc", "property": "orbital make-up of the electronic states", "method": {"name": "r²SCAN, with Löwdin's projections of the states", "program": "our DFT code", "known_error": "In our tests on 61 crystals, our DFT code and VASP agreed within 0.05 eV on a centre and 1 point on a share nine times in ten, but another choice of orbitals often changes a share by 10 to 60% of itself, and typically moves a centre by 0.1 eV, or by 0.3 for an early metal's d and 0.7 for a metal's p."}, "notes": ["Our DFT code projects the states on free atoms' orbitals, made orthogonal by Löwdin's method, and our own script averages over energy, so counts and shares are approximate.", "A shell's centre is the mean energy of the middle 80% of its filled states, over all its element's atoms, and its marks are the means around their 10% and 90% points. Its count includes its share of the bonds, so a formally empty shell has one too.", "Energies are from the Fermi level, and states are counted down to −17 eV. A shell may have gaps between its marks, so its centre is a mean and needn't be a level. Weight in a distant band can pull a mark far out, and the centre too.", "Densities of states are of both spins, and are converged to about 5%, except beside narrow peaks and in dips. Those at the Fermi level are averaged over about 0.1 eV, so beside a steep edge they take in its tail.", "The rest of the states lies in shells that aren't named, such as most elements' outer s, or in no orbital, as between the atoms. Most metals' empty p shells aren't projected on, so their neighbours' counts and shares take in part of that weight.", "The d shell of Pr is wide enough to take in part of the neighbours' states, so its weight in the filled states and at the Fermi level can be too high.", "The remaining notes are on the crystal's structure and ground state.", "Pr is calculated as trivalent, with its 4f electrons held in the core, so their moment and levels are left out. Its PAW file is pslibrary's, regenerated with an added f projector that was set by agreement with VASP."], "caution": "The crystal's structure or ground state is in some doubt; see the notes after the results.", "values": {"filled_shells": {"Pr 5d": {"electrons_per_atom": 1.9, "centre_eV": null, "lower_mark_eV": null, "upper_mark_eV": -0.6}, "B 2p": {"electrons_per_atom": 2.3, "centre_eV": null, "lower_mark_eV": null, "upper_mark_eV": -2.9}, "C 2p": {"electrons_per_atom": 3.3, "centre_eV": -2.65, "lower_mark_eV": -4.8, "upper_mark_eV": -1.0}}, "states_at_the_fermi_level_per_eV_per_atom": 0.32, "mean_states_per_eV_per_atom_in_ranges_from_the_fermi_level": {"−1.5 to 0 eV": 0.46, "−0.3 to 0 eV": 0.25, "0 to 0.3 eV": 0.3, "0 to 1.5 eV": 0.27}, "shares_at_the_fermi_level_percent": {"Pr 5d": 73, "C 2p": 18, "B 2p": 5, "the rest": 4}, "states_at_the_fermi_level_per_eV_per_atom_of_its_element": {"Pr 5d": 0.57, "B 2p": 0.091, "C 2p": 0.14}}, "structure": {"origin_choice": 2, "cell": {"a": 8.692, "c": 11.072}, "sites": [["Pr", "4c", 0.25, 0.25, 0.1441], ["Pr", "16g", 0.0361, 0.6571, 0.1015], ["B", "8f", 0.0939, 0.9061, 0.25], ["C", "4c", 0.25, 0.25, 0.405], ["C", "16g", 0.0506, 0.6455, 0.8707]], "relaxed_in": "r²SCAN", "starting_structure": "a measured one from the Crystallography Open Database"}, "ground_state": {"method": "r²SCAN", "program": "our DFT code", "energy_above_hull_meV_per_atom": 9, "magnetic_order_without_4f_moments": "none"}, "notes_on_the_results": {"notes": ["Part of Pr 5d lies far down, among the s bands, which pull its lower mark down to −7.9 eV, and can pull its centre too, which comes out at −2.61 eV, so neither is given as a value.", "Part of B 2p lies far down, among the s bands, which pull its lower mark down to −11.1 eV, and can pull its centre too, which comes out at −5.67 eV, so neither is given as a value.", "Within 1.5 eV of the Fermi level the density of states, per eV and atom and averaged over about 0.1 eV, is highest (0.85) at −1.10 eV. It stays above half of that from −1.93 to −0.83 eV, which reaches beyond those 1.5 eV. Within 1.5 eV of the Fermi level it is lowest (0.064) at −0.45 eV.", "The remaining notes are on the crystal's structure and ground state.", "Its volume ends 7% larger than in the measured structure from which it began, which is beyond the usual error."]}, "run_times": {"this_property": ["Our DFT code, r²SCAN single point with density of states (48 atoms, 4×4×4 k-mesh, 384-point k-mesh for the density of states): 2.3 min on 16 vCPUs (AMD EPYC)."]}}